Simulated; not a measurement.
{"formula": "MnBO3", "space_group": "C2/c", "property": "dielectric response", "method": {"name": "r²SCAN+U (U = 1.7 eV on Mn) finite displacements for the vibrations and the Born charges, by forces and Berry phases, and HSE06 perturbation theory for the electronic permittivity, at 0 K, in its magnetic order", "program": "dft", "known_error": "In our tests of this method on magnetic insulators in which HSE06 gave a value, most of them with a U, the electronic permittivity was typically 5% from the measured one (12 crystals, whose mean errors reached 10%), and the static one typically 7% (15, many measured at room temperature, whose mean errors reached 21%)."}, "notes": ["Perturbation theory here doesn't take r²SCAN with spin, so the electronic permittivity is HSE06's, on the same structure.", "The indices and the reflectance, at normal incidence, hold well below the gap and above the vibrations, and the polarisability is by Clausius and Mossotti's relation. A single permittivity is a mean over directions, and the single index and the reflectance follow from the mean electronic permittivity. The principal indices are listed lowest first, and the birefringence is their spread.", "Tensors have x along a and y in the plane of a and b, and a Born tensor is that of the atom at its site's listed position, with a row for each direction of the field. An element's sites are numbered in the structure's order.", "The listed frequencies are harmonic, at Γ and transverse, with each degenerate set given once. Stability away from Γ wasn't calculated.", "The remaining notes are on the crystal's structure and ground state.", "In our tests on oxides, the gap in r²SCAN with a U missed measured ones by 0.5 eV on average, and was about as often too wide as too narrow.", "r²SCAN+U can choose the wrong magnetic order, or give one to a crystal that really has none."], "caution": "Some of these results are doubtful; see the notes after them.", "structure": {"cell": {"a": 8.234, "b": 4.543, "c": 5.825, "beta": 122.88}, "sites": [["Mn", "4c", 0.25, 0.25, 0], ["B", "4e", 0, 0.2352, 0.25], ["O", "4e", 0, 0.5404, 0.25], ["O", "8f", 0.1507, 0.0871, 0.2653]], "relaxed_in": "r²SCAN+U (U = 1.7 eV on Mn)", "starting_structure": "a calculated one from the Materials Project"}, "values": {"static_permittivity": 9.73, "electronic_permittivity": 4.4, "ionic_permittivity": 5.33, "refractive_index": 2.1, "principal_refractive_indices": [1.891, 2.16, 2.23], "birefringence": 0.339, "reflectance_below_the_gap": 0.126, "electronic_polarisability_Å3_per_formula_unit": 5.81, "static_permittivity_tensor": [[8.88, 0, 0.74], [0, 10.4, 0], [0.74, 0, 9.89]], "electronic_permittivity_tensor": [[4.03, 0, 0.54], [0, 4.97, 0], [0.54, 0, 4.21]], "born_charges_e": [{"site": "Mn", "mean": 3.44, "tensor": [[2.95, -0.09, 0.39], [0.16, 3.65, -0.05], [0.65, 0.07, 3.71]]}, {"site": "B", "mean": 2.41, "tensor": [[2.71, 0, 0.11], [0, 3.57, 0], [0.86, 0, 0.94]]}, {"site": "O1", "mean": -1.96, "tensor": [[-1.65, 0, -0.68], [0, -2.72, 0], [-0.67, 0, -1.51]]}, {"site": "O2", "mean": -1.94, "tensor": [[-2.0, 0.45, 0.09], [0.68, -2.25, 0.69], [-0.42, 0.8, -1.57]]}], "infrared_active_frequencies_cm-1": [204, 234, 236, 258, 292, 337, 355, 463, 500, 649, 675, 703, 941, 1198, 1227], "permittivity_that_each_adds": [0.21, 0.13, 1.24, 0.32, 0.26, 0.5, 0.27, 0.53, 0.62, 0.09, 0.08, 0.28, 0.0, 0.49, 0.31], "other_optical_frequencies_cm-1": [189, 291, 310, 357, 425, 446, 630, 637, 725, 926, 1197, 1274], "highest_polar_longitudinal_frequency_cm-1": 1378}, "ground_state": {"method": "r²SCAN+U", "program": "dft", "energy_above_hull_meV_per_atom": 0, "magnetic_order": "ferromagnetic"}, "notes_on_the_results": {"notes": ["Of the 5.33 that the ions add to the mean permittivity, 1.24 comes from the vibration at 236 cm⁻¹ (kinetic energy 51% Mn and 43% O), 0.62 from that at 500 cm⁻¹ (50% Mn and 43% O) and 0.53 from that at 463 cm⁻¹ (55% O, 30% Mn and 15% B). The lowest vibration that adds 0.1 or more is at 204 cm⁻¹ (80% Mn and 20% O), and adds 0.21. The polar vibrations' mean frequency, weighted by what each adds and taken over inverse squares, is 325 cm⁻¹.", "The lowest optical vibration's kinetic energy is 82% O and 18% B, and the highest one's 74% B and 26% O.", "Where the gap without exact exchange is narrow or closed, as it is here, HSE06's electronic permittivity can be far off.", "The structure's symmetry forbids piezoelectricity.", "For comparison, the crystal was relaxed again and calculated wholly in PBEsol, with a U of 3.9 eV on Mn. Its volume there is 0.2% larger. Its gap on the k-mesh is then 0.30 eV. That gives a mean electronic permittivity of 6.59 and a static one of 11.9, with the lowest vibration at 185 cm⁻¹. That relaxation, and any run in PBEsol with phonons or Berry phases, count in this record's times, but not in its values.", "The remaining notes are on the crystal's structure and ground state.", "The gap depends on the magnetic order: on the k-points of the final runs in r²SCAN+U, an order with opposed spins at +7.6 meV per Mn has a gap about 0.5 eV wider than the given order's."]}, "run_times": {"this_property": ["r²SCAN+U finite-difference Γ-point phonons with their ground state (10 atoms, 400 k-points, spin-polarised): 7.2 min on 16 vCPUs (Intel Xeon).", "r²SCAN+U single point with Berry-phase polarisation, 16 runs (10 atoms, 8×8×8 k-mesh, spin-polarised): 10 to 34 s each on 16 vCPUs (Intel Xeon), summing to 7.5 min.", "HSE06 single point (10 atoms, 100 k-points, spin-polarised): 83 s on 16 vCPUs (Intel Xeon).", "HSE06 DFPT permittivity and Born charges with their ground state (10 atoms, 100 k-points, further k-points of its own for the field's response, spin-polarised): 4.7 min on 16 vCPUs (Intel Xeon).", "PBEsol+U single point, 6 runs (10 atoms, spin-polarised): from 5 s (100 k-points) to 38 s (480 k-points) on 4 vCPUs, summing to 70 s.", "PBEsol+U search for the lowest filling of the orbitals, 2 runs (10 atoms, 30 k-points, spin-polarised, light settings): 3 s each on 4 vCPUs.", "PBEsol+U relaxation (10 atoms, 200 k-points, spin-polarised, 7 steps): 18 s on 4 vCPUs (Intel Xeon 6975P-C).", "PBEsol+U single point with band energies, 3 runs (10 atoms, 400 k-points, spin-polarised): from 18 s (bands at 15 k-points) to 30 s (bands at 376 k-points) on 4 vCPUs, summing to 67 s.", "PBEsol+U DFPT Γ-point phonons, permittivity and Born charges with their ground state (10 atoms, 400 k-points, further k-points of its own for the field's response, spin-polarised): 2.8 min on 16 vCPUs (Intel Xeon).", "Together these used 6.5 vCPU-hours."]}}